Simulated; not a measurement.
{"series": "Responses to fields and strains: AlN with 4 Zn on cation sites and 4 X on cation sites, in a cell of 48 formula units, as a film at -1% strain", "what_changes": "the element X", "about": "These values are gathered from the members' own records, and the series may have further members that aren't given here. A pair of members is compared in the methods that have both. The methods disagree on it if two put it in opposite orders, each by more than any stated margin, and it's otherwise too close to tell if one is within that margin. Signs are counted likewise. A percentage is null where the mean size is within the margin. Agreement between methods doesn't show that they're right.", "quantities": [{"quantity": "the wurtzite phase's static permittivity along c", "methods_and_checks": ["DFT, for one domain at 0 K, from structures that the learned potential PET-MAD proposed. Each functional has its own relaxations. Against measurements, the static permittivity of stress-free cells in r²SCAN+rVV10 had errors of −35 to +15% (9 values) in AlN and its alloys."], "members": [{"member": "Ti", "r²SCAN+rVV10": 11.06, "r²SCAN": 11.1, "PBEsol": 11.85, "LDA": 11.57}, {"member": "Zr", "r²SCAN+rVV10": 11.4, "r²SCAN": 11.48, "PBEsol": 12.25, "LDA": 11.91}, {"member": "Hf", "r²SCAN+rVV10": 11.05, "r²SCAN": 11.13, "PBEsol": 11.86, "LDA": 11.53}, {"member": "Si", "r²SCAN+rVV10": 9.36, "r²SCAN": 9.4, "PBEsol": 10.02, "LDA": 9.74}], "agreement": {"margin": 0.05, "all methods": {"on_each_member's_sign": {"agree": 4, "disagree": 0}, "on_each_pair's_order": {"agree": 5, "disagree": 0, "too_close_to_tell": 1}}, "r²SCAN against r²SCAN+rVV10": {"on_each_member's_sign": {"agree": 4, "disagree": 0}, "on_each_pair's_order": {"agree": 5, "disagree": 0, "too_close_to_tell": 1}, "mean_difference": 0.06, "mean_absolute_difference_as_percent_of_the_mean_size": 0.6, "mean_absolute_difference_in_changes_between_members_as_percent_of_their_mean_size": 2.6}, "PBEsol against r²SCAN+rVV10": {"on_each_member's_sign": {"agree": 4, "disagree": 0}, "on_each_pair's_order": {"agree": 5, "disagree": 0, "too_close_to_tell": 1}, "mean_difference": 0.777, "mean_absolute_difference_as_percent_of_the_mean_size": 7.3, "mean_absolute_difference_in_changes_between_members_as_percent_of_their_mean_size": 9.6}, "LDA against r²SCAN+rVV10": {"on_each_member's_sign": {"agree": 4, "disagree": 0}, "on_each_pair's_order": {"agree": 5, "disagree": 0, "too_close_to_tell": 1}, "mean_difference": 0.47, "mean_absolute_difference_as_percent_of_the_mean_size": 4.4, "mean_absolute_difference_in_changes_between_members_as_percent_of_their_mean_size": 6.9}}}, {"quantity": "the wurtzite phase's e33, in C/m²", "methods_and_checks": ["DFT, for one domain at 0 K, from structures that the learned potential PET-MAD proposed. Each functional has its own relaxations. Against measurements, the constants e of stress-free cells in r²SCAN+rVV10 had errors of −13 to +24% (14 values) in AlN and its alloys."], "members": [{"member": "Ti", "r²SCAN+rVV10": 1.51, "r²SCAN": 1.45, "PBEsol": 1.59, "LDA": 1.67}, {"member": "Zr", "r²SCAN+rVV10": 1.56, "r²SCAN": 1.51, "PBEsol": 1.66, "LDA": 1.73}, {"member": "Hf", "r²SCAN+rVV10": 1.57, "r²SCAN": 1.51, "PBEsol": 1.66, "LDA": 1.73}, {"member": "Si", "r²SCAN+rVV10": 1.22, "r²SCAN": 1.17, "PBEsol": 1.29, "LDA": 1.36}], "agreement": {"margin": 0.015, "all methods": {"on_each_member's_sign": {"agree": 4, "disagree": 0}, "on_each_pair's_order": {"agree": 5, "disagree": 0, "too_close_to_tell": 1}}, "r²SCAN against r²SCAN+rVV10": {"on_each_member's_sign": {"agree": 4, "disagree": 0}, "on_each_pair's_order": {"agree": 5, "disagree": 0, "too_close_to_tell": 1}, "mean_difference": -0.055, "mean_absolute_difference_as_percent_of_the_mean_size": 3.8, "mean_absolute_difference_in_changes_between_members_as_percent_of_their_mean_size": 3.6}, "PBEsol against r²SCAN+rVV10": {"on_each_member's_sign": {"agree": 4, "disagree": 0}, "on_each_pair's_order": {"agree": 5, "disagree": 0, "too_close_to_tell": 1}, "mean_difference": 0.085, "mean_absolute_difference_as_percent_of_the_mean_size": 5.8, "mean_absolute_difference_in_changes_between_members_as_percent_of_their_mean_size": 9.1}, "LDA against r²SCAN+rVV10": {"on_each_member's_sign": {"agree": 4, "disagree": 0}, "on_each_pair's_order": {"agree": 5, "disagree": 0, "too_close_to_tell": 1}, "mean_difference": 0.157, "mean_absolute_difference_as_percent_of_the_mean_size": 10.8, "mean_absolute_difference_in_changes_between_members_as_percent_of_their_mean_size": 8.2}}}, {"quantity": "the wurtzite phase's d33 with its plane clamped, in pm/V", "methods_and_checks": ["DFT, for one domain at 0 K, from structures that the learned potential PET-MAD proposed. Each functional has its own relaxations. Against measurements, the constants d of stress-free cells in r²SCAN+rVV10 had errors of −22 to +28% (9 values) in AlN and its alloys."], "members": [{"member": "Ti", "r²SCAN+rVV10": 4.19, "r²SCAN": 4.04, "PBEsol": 4.77, "LDA": 4.8}, {"member": "Zr", "r²SCAN+rVV10": 4.48, "r²SCAN": 4.33, "PBEsol": 5.15, "LDA": 5.14}, {"member": "Hf", "r²SCAN+rVV10": 4.48, "r²SCAN": 4.33, "PBEsol": 5.13, "LDA": 5.11}, {"member": "Si", "r²SCAN+rVV10": 2.99, "r²SCAN": 2.89, "PBEsol": 3.41, "LDA": 3.41}], "agreement": {"margin": 0.05, "all methods": {"on_each_member's_sign": {"agree": 4, "disagree": 0}, "on_each_pair's_order": {"agree": 5, "disagree": 0, "too_close_to_tell": 1}}, "r²SCAN against r²SCAN+rVV10": {"on_each_member's_sign": {"agree": 4, "disagree": 0}, "on_each_pair's_order": {"agree": 5, "disagree": 0, "too_close_to_tell": 1}, "mean_difference": -0.138, "mean_absolute_difference_as_percent_of_the_mean_size": 3.4, "mean_absolute_difference_in_changes_between_members_as_percent_of_their_mean_size": 3.2}, "PBEsol against r²SCAN+rVV10": {"on_each_member's_sign": {"agree": 4, "disagree": 0}, "on_each_pair's_order": {"agree": 5, "disagree": 0, "too_close_to_tell": 1}, "mean_difference": 0.58, "mean_absolute_difference_as_percent_of_the_mean_size": 14.4, "mean_absolute_difference_in_changes_between_members_as_percent_of_their_mean_size": 17.2}, "LDA against r²SCAN+rVV10": {"on_each_member's_sign": {"agree": 4, "disagree": 0}, "on_each_pair's_order": {"agree": 5, "disagree": 0, "too_close_to_tell": 1}, "mean_difference": 0.58, "mean_absolute_difference_as_percent_of_the_mean_size": 14.4, "mean_absolute_difference_in_changes_between_members_as_percent_of_their_mean_size": 15.5}}}, {"quantity": "the wurtzite phase's thickness coupling kt², in %", "methods_and_checks": ["DFT, for one domain at 0 K, from structures that the learned potential PET-MAD proposed. Each functional has its own relaxations. Against measurements, the coupling of stress-free cells in r²SCAN+rVV10 had errors of −4 to +94% (7 values) in AlN and its alloys."], "members": [{"member": "Ti", "r²SCAN+rVV10": 6.1, "r²SCAN": 5.6, "PBEsol": 6.7, "LDA": 7.2}, {"member": "Zr", "r²SCAN+rVV10": 6.5, "r²SCAN": 6.0, "PBEsol": 7.3, "LDA": 7.8}, {"member": "Hf", "r²SCAN+rVV10": 6.7, "r²SCAN": 6.2, "PBEsol": 7.5, "LDA": 8.0}, {"member": "Si", "r²SCAN+rVV10": 4.2, "r²SCAN": 3.9, "PBEsol": 4.7, "LDA": 5.1}], "agreement": {"margin": 0.15, "all methods": {"on_each_member's_sign": {"agree": 4, "disagree": 0}, "on_each_pair's_order": {"agree": 6, "disagree": 0}}, "r²SCAN against r²SCAN+rVV10": {"on_each_member's_sign": {"agree": 4, "disagree": 0}, "on_each_pair's_order": {"agree": 6, "disagree": 0}, "mean_difference": -0.45, "mean_absolute_difference_as_percent_of_the_mean_size": 7.7, "mean_absolute_difference_in_changes_between_members_as_percent_of_their_mean_size": 7.6}, "PBEsol against r²SCAN+rVV10": {"on_each_member's_sign": {"agree": 4, "disagree": 0}, "on_each_pair's_order": {"agree": 6, "disagree": 0}, "mean_difference": 0.675, "mean_absolute_difference_as_percent_of_the_mean_size": 11.5, "mean_absolute_difference_in_changes_between_members_as_percent_of_their_mean_size": 13.9}, "LDA against r²SCAN+rVV10": {"on_each_member's_sign": {"agree": 4, "disagree": 0}, "on_each_pair's_order": {"agree": 6, "disagree": 0}, "mean_difference": 1.15, "mean_absolute_difference_as_percent_of_the_mean_size": 19.6, "mean_absolute_difference_in_changes_between_members_as_percent_of_their_mean_size": 17.7}}}, {"quantity": "the wurtzite phase's C33, in GPa", "methods_and_checks": ["DFT, for one domain at 0 K, from structures that the learned potential PET-MAD proposed. Each functional has its own relaxations. Against measurements, the stiffness of stress-free cells in r²SCAN+rVV10 had errors of −16 to +14% (19 values) in AlN and its alloys."], "members": [{"member": "Ti", "r²SCAN+rVV10": 359.0, "r²SCAN": 359.0, "PBEsol": 332.0, "LDA": 348.0}, {"member": "Zr", "r²SCAN+rVV10": 349.0, "r²SCAN": 348.0, "PBEsol": 322.0, "LDA": 337.0}, {"member": "Hf", "r²SCAN+rVV10": 350.0, "r²SCAN": 349.0, "PBEsol": 323.0, "LDA": 339.0}, {"member": "Si", "r²SCAN+rVV10": 409.0, "r²SCAN": 407.0, "PBEsol": 379.0, "LDA": 399.0}], "agreement": {"margin": 1.5, "all methods": {"on_each_member's_sign": {"agree": 4, "disagree": 0}, "on_each_pair's_order": {"agree": 5, "disagree": 0, "too_close_to_tell": 1}}, "r²SCAN against r²SCAN+rVV10": {"on_each_member's_sign": {"agree": 4, "disagree": 0}, "on_each_pair's_order": {"agree": 5, "disagree": 0, "too_close_to_tell": 1}, "mean_difference": -1.0, "mean_absolute_difference_as_percent_of_the_mean_size": 0.3, "mean_absolute_difference_in_changes_between_members_as_percent_of_their_mean_size": 3.2}, "PBEsol against r²SCAN+rVV10": {"on_each_member's_sign": {"agree": 4, "disagree": 0}, "on_each_pair's_order": {"agree": 5, "disagree": 0, "too_close_to_tell": 1}, "mean_difference": -27.8, "mean_absolute_difference_as_percent_of_the_mean_size": 7.6, "mean_absolute_difference_in_changes_between_members_as_percent_of_their_mean_size": 4.8}, "LDA against r²SCAN+rVV10": {"on_each_member's_sign": {"agree": 4, "disagree": 0}, "on_each_pair's_order": {"agree": 5, "disagree": 0, "too_close_to_tell": 1}, "mean_difference": -11.0, "mean_absolute_difference_as_percent_of_the_mean_size": 3.0, "mean_absolute_difference_in_changes_between_members_as_percent_of_their_mean_size": 3.2}}}]}